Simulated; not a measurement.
{"film": "amorphous SiOₓ with x = 1.5", "guest": "Fe", "charge": "0", "method": "Plane-wave PAW DFT in our DFT code, at Γ, in fixed periodic cells with one added atom of the guest. Many starts were proposed by a learned potential, and r²SCAN found every structure here, with a cutoff of 330 eV, coarse grids and a held total spin. Energies are single points at those structures, with a free spin and the program's search for lower electronic states, in r²SCAN, r²SCAN+rVV10 and PBEsol at 570 eV, and in HSE06 and DD-PBE0 at 510 eV. (The cutoffs are smooth, and the program's warnings quote their upper ends, 10% higher.) Another method may prefer another site, spin or path than r²SCAN's. DD-PBE0 is PBE0 with 1/ε∞ of exact exchange, here 0.39. A full shell with a wide gap was tested for a magnetic state only in r²SCAN. There is no spin–orbit coupling, and no thermal or zero-point term. A cell's highest filled and lowest empty Kohn–Sham levels are given where they lie at the guest, shifted for its images, which can put them outside the gap.", "cells": "The film is modelled by 5 periodic cells, with no surface, which were chosen from 12 for a low energy and a wide gap. Each was built from chosen groups, with no dangling bond, by Wooten, Winer and Weaire's bond switching on our own rough springs, at a chosen 2.2 g/cm³, so its chemistry is assumed, and a deposited film has more defects. The learned potential PET-MAD-S 1.6 then relaxed each, with or without a brief anneal, and kept whichever of 60 or more local disturbances lowered it, and r²SCAN+rVV10 relaxed it to zero stress. This record uses 2 of them.", "check_against_measurements": "This film and charge haven't been checked. In the method's main check, which it missed, singly charged ions' barriers in SiO₂ and As₂Se₃ were about a quarter too low. Six looser comparisons were from 56% too low to 31% too high, and four disputed or doubtful measurements were missed by factors of 2 to 9.", "known_errors": "Cells' barriers scatter by a median 21% of their mean. A missed chain leaves a barrier too high, and a missed site too low. Searched twice as hard from another seed, 11 barriers under 2.8 eV moved by a mean of 7% (37% at worst). Higher ones are usually too high: 11 moved by a mean of 12% (39% at worst), mostly downwards. The RPA, at r²SCAN's structures, differed from 113 full shells' barriers by a mean of 4%, and VASP's r²SCAN from 14 barriers by 1%. In cells four times as large, 9 barriers at charge +1 moved by a mean of 1.4%, and 3 other saddles weren't found again. Real films have rarer and deeper traps, and other defects, than a few small cells do.", "film_alone": {"atoms_in_a_cell": {"Si": 44, "O": 66}, "density_g_per_cm3": 2.22, "r²SCAN_permittivity_at_Γ_as_a_median_of_three_cells": {"static": 4.45, "optical": 2.58}, "gap_at_Γ_eV": {"r²SCAN": 3.25, "r²SCAN+rVV10": 3.2, "PBEsol": 2.83, "HSE06": 4.02, "DD-PBE0": 5.84}}, "definitions": "A cell's barrier is the highest top on the lowest chain of hops found that takes the guest from its lowest site to a site at least 10 Å away, and counts from the lowest site. The search, in r²SCAN, pulled the guest from the low sites in many directions, ran elastic bands between some of them, converged the saddles that mattered, and relaxed to both sides of each. The other methods were run only at the first site and r²SCAN's one or two highest tops, so they can miss their own highest. It's that atom's own barrier, with no field and no other defect. The charge is the whole cell's, and the barrier has no correction for its images. The film's strain energy is that of its atoms as they stand, with the guest taken away, over the untouched film. Its lasting change compares the last site with the first, each emptied and relaxed. Two of the film's atoms count as bonded up to 0.33 Å over their covalent radii's sum, unless both are Si, Ge, B or P and they share two or more N, O or C neighbours. A bond is listed as broken or made only if their distance also changes by over 0.5 Å, and a metal's contacts with metals, Si or Ge aren't listed.", "this_charge's_mean_energy_over_the_stablest_at_mid-gap_eV": {"r²SCAN": 0.0, "HSE06": 0.0}, "mean_barrier_eV": {"r²SCAN": 1.7, "r²SCAN+rVV10": 1.7, "PBEsol": 2.06, "HSE06": 1.37, "DD-PBE0": 1.11}, "methods_spread_percent_of_r²SCAN's": 56, "methods_agree_on_the_cells'_order": true, "rates": {"about": "log₁₀ of the rate a second of such a move, from each method's mean barrier, with an assumed prefactor of 10¹³ a second, no field, and the film and the charge unchanged. An error of 0.2 eV is 1.5 powers of ten at 400 °C.", "100 °C": {"r²SCAN": -10.0, "r²SCAN+rVV10": -10.0, "PBEsol": -14.8, "HSE06": -5.5, "DD-PBE0": -2.0, "r²SCAN's_slowest_and_fastest_cells": [-13.1, -6.9]}, "400 °C": {"r²SCAN": 0.3, "r²SCAN+rVV10": 0.3, "PBEsol": -2.4, "HSE06": 2.7, "DD-PBE0": 4.7, "r²SCAN's_slowest_and_fastest_cells": [-1.5, 2.0]}}, "by_cell": {"cell 1": {"search": "421 pulls and 9 bands met 153 sites and 45 converged saddles, in 16,904 force calls, of which the last 3,972 gained little or nothing.", "barrier_eV": {"r²SCAN": 1.48, "r²SCAN+rVV10": 1.45, "PBEsol": 1.79, "HSE06": 1.27, "DD-PBE0": 1.12}, "r²SCAN": {"lowest_site": {"film's_bonds_changed": {"broken": {"Si–Si": 1, "Si–O": 1}, "made": {"Si–O": 1, "Si–Si": 1}}, "neighbours_Å": "O 2.04, Si 2.08, O 2.16, Si 2.22, Si 2.30", "cell's_moment_μB": 2.0, "guest's_Hirshfeld_moment_μB": 1.95, "highest_filled_level": {"over_the_film's_valence_edge_eV": 1.54, "share_on_the_guest": 0.8}, "film's_strain_energy_eV": 0.7, "atoms_within_3.6_Å_of_the_guest_xyz": "O -1.49 -0.84 1.12; Si 0.40 1.87 -0.84; O 0.12 -1.55 -1.50; Si 1.68 0.91 1.13; Si 0.12 -0.07 -2.30; O 2.06 -0.26 2.28; Si -1.11 -1.22 2.72; Si -2.81 -1.47 0.25; O -0.44 3.17 -0.39; O 1.19 2.22 2.06; O -3.14 -0.29 -0.83; O 1.63 2.43 -1.71; O -1.19 0.13 -3.25; Si -0.18 -3.15 -1.63; O 3.23 1.38 0.73; O 1.40 -0.28 -3.30"}, "highest_top": {"distance_from_the_lowest_site_Å": 8.2, "film's_bonds_changed_since_then": "none", "neighbours_Å": "O 2.02, O 2.06, O 2.57, Si 2.60", "cell's_moment_μB": 2.0, "guest's_Hirshfeld_moment_μB": 2.38, "highest_filled_level": {"over_the_film's_valence_edge_eV": 2.27, "share_on_the_guest": 0.63}, "film's_strain_energy_eV": -0.24, "atoms_within_3.6_Å_of_the_guest_xyz": "O -0.73 -1.00 -1.59; O -0.94 1.13 1.45; Si 0.52 1.90 1.59; O 2.35 -1.01 0.27; Si 2.28 0.37 1.20; Si -2.33 -0.98 -0.99; Si -1.54 -0.19 2.30; Si -2.22 -1.99 1.08; O -1.64 1.99 -1.96; Si -0.06 -2.42 -2.16; O 0.43 3.27 0.76; O 0.15 -3.37 -0.86; O -0.45 -0.58 3.45; Si -2.97 1.18 -1.53"}, "hops": [{"top_eV": 1.43, "neighbours_at_the_top_Å": "O 1.94, O 2.15, O 2.42", "next_site_eV": 0.46, "neighbours_there_Å": "O 2.01, Si 2.06, Si 2.22, Si 2.26", "guest_moves_Å": 4.7, "film's_largest_move_Å": 0.8, "lesser_sites_passed": 6}, {"top_eV": 1.07, "top_is": "the highest point of a pull or a band, as no saddle converged", "neighbours_at_the_top_Å": "Si 2.06, Si 2.16, Si 2.38, O 2.51", "next_site_eV": 0.72, "neighbours_there_Å": "O 2.08, O 2.11, O 2.38, O 2.42", "guest_moves_Å": 3.4, "film's_largest_move_Å": 0.6, "lesser_sites_passed": 4}, {"top_eV": 1.1, "neighbours_at_the_top_Å": "O 1.99, O 2.05, Si 2.78", "next_site_eV": 0.64, "neighbours_there_Å": "O 1.96, O 2.01, Si 2.23, Si 2.32, Si 2.41", "guest_moves_Å": 1.8, "film's_largest_move_Å": 0.3}, {"top_eV": 1.25, "top_is": "the highest point of a pull or a band, as no saddle converged", "neighbours_at_the_top_Å": "O 2.09, Si 2.12, Si 2.18, Si 2.34, Si 2.41, Si 2.83", "next_site_eV": 0.21, "neighbours_there_Å": "Si 2.19, Si 2.19, Si 2.19, Si 2.30, Si 2.32", "guest_moves_Å": 2.5, "film's_largest_move_Å": 1.1, "lesser_sites_passed": 2}, {"top_eV": 1.35, "neighbours_at_the_top_Å": "O 2.08, O 2.08, Si 2.26, Si 2.38, O 2.54", "next_site_eV": 1.02, "neighbours_there_Å": "O 1.95, O 2.00, Si 2.25, Si 2.28, Si 2.50", "guest_moves_Å": 4.3, "film's_largest_move_Å": 1.1, "lesser_sites_passed": 3}, {"top_eV": 1.48, "neighbours_at_the_top_Å": "O 2.02, O 2.06, O 2.57, Si 2.60", "next_site_eV": 1.21, "neighbours_there_Å": "Si 2.17, O 2.20, Si 2.22, O 2.46", "guest_moves_Å": 4.4, "film's_largest_move_Å": 1.0, "lesser_sites_passed": 3}], "film's_bonds_changed_at_the_end": "none", "lasting_change_in_the_film_eV": 0.0}}, "cell 2": {"search": "157 pulls and 7 bands met 99 sites and 10 converged saddles, in 6,638 force calls, of which the last 4,014 gained little or nothing.", "barrier_eV": {"r²SCAN": 1.93, "r²SCAN+rVV10": 1.95, "PBEsol": 2.33, "HSE06": 1.47, "DD-PBE0": 1.1}, "r²SCAN": {"lowest_site": {"film's_bonds_changed": {"broken": {"Si–Si": 1}}, "neighbours_Å": "Si 2.10, Si 2.12, Si 2.23, O 2.35, Si 2.54", "cell's_moment_μB": 2.0, "guest's_Hirshfeld_moment_μB": 1.78, "highest_filled_level": {"over_the_film's_valence_edge_eV": 0.52, "share_on_the_guest": 0.35}, "lowest_empty_level": {"over_the_film's_valence_edge_eV": 2.19, "share_on_the_guest": 0.58}, "film's_strain_energy_eV": 3.25, "atoms_within_3.6_Å_of_the_guest_xyz": "Si 0.41 -1.86 -0.88; Si -0.99 0.50 -1.81; Si 0.06 -1.18 1.89; O 2.06 1.03 0.44; Si -2.51 -0.16 0.34; Si 2.05 0.15 1.87; O -1.43 2.08 -2.02; O -0.74 -2.95 -1.10; O -0.98 3.24 0.39; O 1.70 -2.55 -1.56; O -1.67 -0.36 -3.01; O -2.88 -0.13 1.96; O -0.47 2.25 2.73; O 0.86 -2.55 2.38"}, "highest_top": {"distance_from_the_lowest_site_Å": 4.8, "film's_bonds_changed_since_then": {"made": {"Si–Si": 1}}, "neighbours_Å": "O 1.93, O 2.02, Si 2.37, O 2.56, Si 2.84", "cell's_moment_μB": 2.0, "guest's_Hirshfeld_moment_μB": 2.45, "highest_filled_level": {"over_the_film's_valence_edge_eV": 1.69, "share_on_the_guest": 0.66}, "film's_strain_energy_eV": 0.74, "atoms_within_3.6_Å_of_the_guest_xyz": "O 0.16 -0.66 1.81; O 0.01 1.01 -1.75; Si -0.93 2.03 -0.78; Si 1.19 0.74 1.96; O -2.26 1.10 -0.50; O 2.54 0.54 -1.10; Si 0.07 2.57 1.20; Si 0.16 -2.29 1.78; Si 1.57 1.01 -2.31; O 1.15 -2.79 0.59; Si 2.97 0.94 0.46; O -1.33 -2.78 1.43"}, "hops": [{"top_eV": 1.51, "neighbours_at_the_top_Å": "O 2.06, Si 2.11, Si 2.20, Si 2.24", "next_site_eV": 1.08, "neighbours_there_Å": "O 2.00, Si 2.21, Si 2.29, O 2.30, O 2.32, Si 2.44", "guest_moves_Å": 2.7, "film's_largest_move_Å": 0.9, "lesser_sites_passed": 3}, {"top_eV": 1.72, "neighbours_at_the_top_Å": "O 2.08, O 2.14, Si 2.27, Si 2.28, O 2.32, O 2.53", "next_site_eV": 1.54, "neighbours_there_Å": "O 1.98, O 2.15, O 2.16, Si 2.34, Si 2.38, Si 2.44, Si 2.61", "guest_moves_Å": 2.0, "film's_largest_move_Å": 1.4}, {"top_eV": 1.93, "neighbours_at_the_top_Å": "O 1.93, O 2.02, Si 2.37, O 2.56, Si 2.84", "next_site_eV": 1.16, "neighbours_there_Å": "O 1.94, O 2.00, O 2.30, Si 2.77", "guest_moves_Å": 2.8, "film's_largest_move_Å": 0.4, "lesser_sites_passed": 1}, {"top_eV": 1.83, "neighbours_at_the_top_Å": "O 2.03, O 2.13, Si 2.29, Si 2.47", "next_site_eV": 0.55, "neighbours_there_Å": "Si 2.30, Si 2.32, O 2.37, Si 2.38, Si 2.68", "guest_moves_Å": 4.4, "film's_largest_move_Å": 1.4, "lesser_sites_passed": 3}], "film's_bonds_changed_at_the_end": {"made": {"Si–Si": 1}}, "lasting_change_in_the_film_eV": 0.0}}}, "doubts": ["Some of these results are doubtful; see the notes after them."], "notes_on_the_results": {"doubts": ["At the highest top in cell 1, the program questions the state or energy in HSE06 and DD-PBE0 (changed_orbitals).", "At the highest top in cell 2, the program questions the state or energy in HSE06 and DD-PBE0 (changed_orbitals)."]}, "run_times": ["further relaxations at one charge, in r²SCAN at the searches' cutoff, in our DFT code, 2 runs (111 atoms): 302 to 320 s each on one H100.", "a stretch of the search for hops, in r²SCAN at the searches' cutoff, in our DFT code, 3 runs (111 atoms): 1,509 to 4,248 s each on one H100.", "single points in r²SCAN, with the search for lower states, in our DFT code, 7 runs (110 to 111 atoms): 143 to 779 s each on 8 vCPUs (AMD EPYC 9755).", "single points in r²SCAN, then r²SCAN+rVV10, then PBEsol, with the search for lower states, in our DFT code, 6 runs (111 atoms): 224 to 551 s each on 8 vCPUs (AMD EPYC 9755).", "single points in HSE06, then DD-PBE0, with the search for lower states, in our DFT code, 6 runs (111 atoms): 32 to 60 s each on one H100.", "relaxations of the film with the guest taken out, in r²SCAN at the searches' cutoff, in our DFT code, 2 runs (110 atoms): 222 to 235 s each on 4 vCPUs (AMD EPYC 9755)."]}